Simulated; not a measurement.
{"formula": "TaMnCoAl", "space_group": "F-43m", "property": "effective masses", "method": {"name": "r²SCAN without spin–orbit coupling or phonons, as the bare bands' conductivity masses, averaged over each edge's carriers at 300 K", "program": "The DFT code and BoltzTraP2 26.3.1", "known_error": "We have no test on the edges of a gap that may lie between d levels, whose masses depend strongly on the functional."}, "notes": ["The distance to the next band is the least at one k-point, among the states within 0.1 eV of the edge.", "Spin–orbit coupling on its heavy atoms can change the masses markedly.", "The remaining notes are on the crystal's structure and ground state.", "r²SCAN puts the magnetic metals Cr, Fe and Co too low in energy beside many of their compounds, so one that has been made can seem unstable, most of all where that element is among its competing phases.", "In an intermetallic compound, boride, carbide or silicide of a transition metal, the gap in r²SCAN can be too wide as well as too narrow."], "caution": "Some of these results are doubtful; see the notes after them.", "values": {"electron_mass_mₑ": 1.6, "electron_density_of_states_mass_mₑ": 3.1, "effective_density_of_conduction_states_at_300_K_per_cm3": 1.4e+20, "conduction_bottom_at": "X", "distance_to_the_next_conduction_band_eV": 0.14, "hole_mass_mₑ": 0.95, "hole_density_of_states_mass_mₑ": 1.8, "effective_density_of_valence_states_at_300_K_per_cm3": 6e+19, "valence_top_at": "Γ", "distance_to_the_next_valence_band_eV": 0.0}, "structure": {"cell": {"a": 5.898}, "sites": [["Ta", "4a", 0, 0, 0], ["Mn", "4c", 0.25, 0.25, 0.25], ["Co", "4d", 0.75, 0.75, 0.75], ["Al", "4b", 0.5, 0.5, 0.5]], "relaxed_in": "r²SCAN", "starting_structure": "a calculated one from the Open Quantum Materials Database"}, "ground_state": {"method": "r²SCAN", "program": "dft", "energy_above_hull_meV_per_atom": 59, "magnetic_order": "none"}, "notes_on_the_results": {"notes": ["Three bands meet at the valence top, to within 5 meV.", "The gap of these bands, 0.45 eV, is well under HSE06's with spin–orbit coupling, 1.33, but HSE06 can overstate the gaps of such compounds, so either may be the nearer."]}, "run_times": {"this_property": ["r²SCAN single point with band energies, 6 runs (4 atoms, 432 k-points): from 4 s (bands at 13 k-points) to 13 s (bands at 241 k-points) on 4 vCPUs, summing to 51 s.", "BoltzTraP2, band interpolation and Boltzmann transport (4 atoms, 5 bands, 440 irreducible k-points): 42 s on 4 vCPUs (AMD EPYC).", "Together these used 6.2 vCPU-minutes."]}}